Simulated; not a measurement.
{"formula": "CsCoBr4", "space_group": "I4_122", "property": "band gap", "method": {"name": "HSE06, without phonons or spin–orbit coupling", "program": "dft", "known_error": "In our tests on 44 magnetic insulators of 3d metals, HSE06 missed the measured gap, mostly an edge of absorption, by 0.7 eV on average, and was usually too wide."}, "notes": ["HSE06's band edges were sought on its k-mesh, at points where the ground state's bands lie at or near their edges, and where its own levels pointed to a narrower gap. So a place that symmetry doesn't fix is usually taken from those bands, and is only rough.", "Coordinates of k are in the reciprocal axes of the conventional cell.", "The remaining notes are on the crystal's structure and ground state.", "r²SCAN+U+rVV10 can choose the wrong magnetic order, or give one to a crystal that really has none.", "With a U, an order of the d orbitals can distort a crystal far more than it really does."], "values": {"band_gap_eV": 2.28, "gap_type": "indirect, but nearly direct", "valence_top_at": "near k = (0.5, 0.48, 0.5)", "conduction_bottom_at": "Γ", "least_direct_gap_eV": 2.3, "least_direct_gap_at": "Γ", "sizes_of_the_largest_moments_within_atomic_spheres_μB": {"Co": 2.88, "Br": 0.15}}, "structure": {"cell": {"a": 10.779, "c": 8.74}, "sites": [["Cs", "4a", 0, 0, 0], ["Co", "4b", 0, 0, 0.5], ["Br", "16g", 0.0046, 0.1787, 0.3519]], "relaxed_in": "r²SCAN+U+rVV10 (U = 2.3 eV on Co)", "starting_structure": "a calculated one from the Alexandria database"}, "ground_state": {"method": "r²SCAN+U+rVV10", "program": "dft", "energy_above_hull_meV_per_atom": 182, "band_gap_eV": 1.32, "magnetic_order": "antiferromagnetic"}, "notes_on_the_results": {"notes": ["The remaining notes are on the crystal's structure and ground state.", "The crystal's structure is within 0.1 Å of space group I4_1/amd.", "The crystal's relaxation began in space group I4_1/amd with 12 atoms in the primitive cell, and didn't keep that symmetry."]}, "run_times": {"this_property": ["HSE06 single point with band energies (12 atoms, 3×3×3 k-mesh, bands at 6 k-points, spin-polarised): 2.4 min on 16 vCPUs (Intel Xeon)."]}}